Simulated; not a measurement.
{"material": "GaN/Al₀.₁₂₅Ga₀.₈₇₅N on ZnO(0001)", "family": "junctions of wurtzite nitrides and oxides", "design": {"substrate": "ZnO", "face": "0001", "first": "GaN", "second": "Al0.125Ga0.875N"}, "junction": "GaN/Al₀.₁₂₅Ga₀.₈₇₅N on ZnO(0001)", "substrate": "ZnO", "face": "0001", "method": "VASP. Each layer is strained to the substrate's lattice and relaxed in r²SCAN+rVV10. Its band edges are HSE06's, plus the shift that spin–orbit coupling gives the valence edge in r²SCAN. A superlattice of the two, relaxed in r²SCAN, lines them up. An alloy's conduction edge is the centre of its lowest unfolded valley.", "check_against_measurements": {"summary": "Against ten measured wurtzite junctions, all with GaN or ZnO as one side, changes in the barrier for holes were worse than predicting none. That comes from ScAlN on GaN, which missed a second-hand value (Jin et al., 2020, as quoted by Lonergan et al., 2026) by 0.79 eV. Our DFT code gives the same barrier within 0.01, and the cause is unchecked. Scandium was left out of these rules after that was seen. The other nine missed by 0.07 on average, where their measured barriers average only 0.11 and none is over 0.25, so they miss the bar too. Of four barriers for electrons, two came out at about half the measured value, and one at over twice it. Larger barriers are unchecked, and the gaps weren't scored.", "properties": {"barrier for electrons": {"bar": "missed, with only four measured junctions against the six needed, which were 0.18 eV off on barriers that average 0.33", "least_change_taken_as_resolved": "0.35 eV"}, "barrier for holes": {"bar": "missed, with an error in a change of 0.25 eV, or 0.09 without one junction with scandium, where predicting no change has 0.17 and the bar is half of that", "least_change_taken_as_resolved": "0.35 eV"}}, "failed": {"barrier for holes, counting one junction with scandium, which was then left out of the family": "an error in a change of 0.25 eV, against a bar of 0.09 and 0.17 for predicting no change"}}, "limits": "The atoms are at rest and the interfaces abrupt. Each layer is taken as coherent and uniform, whether or not it could be grown so. This method's gaps are mostly too small, by up to about 0.3 eV in cubic III–V compounds, 0.5 in cubic II–VI ones and 0.9 in ZnO, so it can close a narrow gap that is really open. On this polar face the layers' polarisation gives them fields. The barriers are the steps at the interfaces, without those. An alloy's small cell can split its top valence bands without any strain, which lifts its valence edge. The small cell also mixes the valleys, so the conduction edge can lie 0.3 eV above the cell's lowest level, and is then uncertain by about 0.1. The line-up is the mean over two cuts of the alloy's cell, of which the first is shown.", "definition": "A barrier is the step in energy that a carrier meets in passing from the first layer into the second, as the mean of the superlattice's two interfaces. For electrons it is the second layer's conduction edge less the first's, and for holes the first layer's valence edge less the second's.", "barriers_eV": {"HSE06": {"electrons": 0.147, "holes": 0.064}, "HSE06 with spin–orbit coupling": {"electrons": 0.147, "holes": 0.065}}, "alignment_as_calculated": "of type I, with both carriers in the first layer, though its smaller barrier is near enough to zero for the method's error to change the type", "fields_along_0001_in_the_superlattices_layers_MV_per_cm": [-0.5, 0.6], "first_layer": {"material": "GaN", "cell": "four atoms", "unstrained_a_by_Vegards_law_A": 3.182, "mean_strain_in_plane_percent": 1.45, "strain_along_growth_axis_percent": -0.68, "mean_tensile_stress_in_plane_GPa": 6.2, "mean_bond_lengths_A": {"Ga–N": 1.961}, "band_gap_eV": {"HSE06": 3.035, "HSE06 with spin–orbit coupling": 3.036}, "HSE06_valleys_above_conduction_edge_eV": {"Γ": [0.0], "U": [2.31, 2.31, 2.31], "M": [3.06, 3.06, 3.06], "K": [3.4]}, "r2SCAN_splitting_of_top_two_valence_bands_eV": 0.08, "structure_before_relaxing": {"cell_A": [[3.228, 0.0, 0.0], [-1.614, 2.796, 0.0], [0.0, 0.0, 5.137]], "symbols": ["Ga", "N", "Ga", "N"], "positions_A": [[0.0, 1.864, 1.284], [0.0, 1.864, 3.21], [1.614, 0.932, 3.852], [1.614, 0.932, 0.642]]}, "structure_after_relaxing": {"cell_A": [[3.228, 0.0, 0.0], [-1.614, 2.796, 0.0], [0.0, 0.0, 5.146]], "symbols": ["Ga", "N", "Ga", "N"], "positions_A": [[0.0, 1.864, 1.273], [0.0, 1.864, 3.229], [1.614, 0.932, 3.846], [1.614, 0.932, 0.657]]}}, "second_layer": {"material": "Al0.125Ga0.875N", "cell": "one special quasirandom structure of 32 atoms", "unstrained_a_by_Vegards_law_A": 3.172, "mean_strain_in_plane_percent": 1.77, "strain_along_growth_axis_percent": -0.8, "mean_tensile_stress_in_plane_GPa": 7.7, "mean_bond_lengths_A": {"Al–N": 1.913, "Ga–N": 1.964}, "band_gap_eV": {"HSE06": 3.246, "HSE06 with spin–orbit coupling": 3.247}, "HSE06_valleys_above_conduction_edge_eV": {"Γ": [0.0], "U": [2.16, 2.16, 2.16], "M": [2.81, 2.82, 2.81], "K": [3.18]}, "r2SCAN_splitting_of_top_two_valence_bands_by_strain_and_the_cells_low_symmetry_eV": 0.11, "structure_before_relaxing": {"cell_A": [[6.456, 0.0, 0.0], [-3.228, 5.591, 0.0], [0.0, 0.0, 10.202]], "symbols": ["Al", "N", "Ga", "N", "Ga", "N", "Ga", "N", "Ga", "N", "Al", "N", "Ga", "N", "Ga", "N", "Ga", "N", "Ga", "N", "Ga", "N", "Ga", "N", "Ga", "N", "Ga", "N", "Ga", "N", "Ga", "N"], "positions_A": [[0.0, 1.864, 1.275], [0.0, 1.864, 3.188], [1.614, 0.932, 3.826], [1.614, 0.932, 0.638], [0.0, 1.864, 6.376], [0.0, 1.864, 8.289], [1.614, 0.932, 8.927], [1.614, 0.932, 5.739], [-1.614, 4.659, 1.275], [-1.614, 4.659, 3.188], [0.0, 3.727, 3.826], [0.0, 3.727, 0.638], [-1.614, 4.659, 6.376], [-1.614, 4.659, 8.289], [0.0, 3.727, 8.927], [0.0, 3.727, 5.739], [3.228, 1.864, 1.275], [3.228, 1.864, 3.188], [4.842, 0.932, 3.826], [4.842, 0.932, 0.638], [3.228, 1.864, 6.376], [3.228, 1.864, 8.289], [4.842, 0.932, 8.927], [4.842, 0.932, 5.739], [1.614, 4.659, 1.275], [1.614, 4.659, 3.188], [3.228, 3.727, 3.826], [3.228, 3.727, 0.638], [1.614, 4.659, 6.376], [1.614, 4.659, 8.289], [3.228, 3.727, 8.927], [3.228, 3.727, 5.739]]}, "structure_after_relaxing": {"cell_A": [[6.456, 0.0, 0.0], [-3.228, 5.591, 0.0], [0.0, 0.0, 10.228]], "symbols": ["Al", "N", "Ga", "N", "Ga", "N", "Ga", "N", "Ga", "N", "Al", "N", "Ga", "N", "Ga", "N", "Ga", "N", "Ga", "N", "Ga", "N", "Ga", "N", "Ga", "N", "Ga", "N", "Ga", "N", "Ga", "N"], "positions_A": [[-0.0, 1.866, 1.273], [0.0, 1.906, 3.176], [1.608, 0.935, 3.809], [1.575, 0.951, 0.68], [0.0, 1.871, 6.368], [0.0, 1.866, 8.32], [1.61, 0.932, 8.944], [1.612, 0.933, 5.764], [-1.611, 4.658, 1.271], [-1.579, 4.639, 3.23], [0.0, 3.722, 3.805], [-0.0, 3.685, 0.674], [-1.606, 4.656, 6.366], [-1.609, 4.659, 8.326], [-0.0, 3.724, 8.945], [0.0, 3.724, 5.708], [3.228, 1.862, 1.262], [3.228, 1.864, 3.211], [4.848, 0.935, 3.809], [4.881, 0.951, 0.68], [3.228, 1.862, 6.377], [3.228, 1.86, 8.335], [4.846, 0.932, 8.944], [4.844, 0.933, 5.764], [1.611, 4.658, 1.271], [1.579, 4.639, 3.23], [3.228, 3.729, 3.819], [3.228, 3.73, 0.659], [1.606, 4.656, 6.366], [1.609, 4.659, 8.326], [3.228, 3.729, 8.934], [3.228, 3.727, 5.773]]}}, "superlattice_before_relaxing": {"cell_A": [[6.456, 0.0, 0.0], [-3.228, 5.591, 0.0], [0.0, 0.0, 30.779]], "symbols": ["Ga", "N", "Ga", "N", "Ga", "N", "Ga", "N", "Ga", "N", "Ga", "N", "Ga", "N", "Ga", "N", "Ga", "N", "Ga", "N", "Ga", "N", "Ga", "N", "Ga", "N", "Ga", "N", "Ga", "N", "Ga", "N", "Ga", "N", "Ga", "N", "Ga", "N", "Ga", "N", "Ga", "N", "Ga", "N", "Ga", "N", "Ga", "N", "Al", "N", "Ga", "N", "Ga", "N", "Ga", "N", "Ga", "N", "Al", "N", "Ga", "N", "Ga", "N", "Ga", "N", "Ga", "N", "Ga", "N", "Ga", "N", "Ga", "N", "Ga", "N", "Ga", "N", "Ga", "N", "Al", "N", "Ga", "N", "Ga", "N", "Al", "N", "Ga", "N", "Ga", "N", "Ga", "N", "Ga", "N"], "positions_A": [[-0.0, 1.864, 1.273], [0.0, 1.864, 3.229], [1.614, 0.932, 3.846], [1.614, 0.932, 0.657], [-0.0, 1.864, 6.419], [0.0, 1.864, 8.375], [1.614, 0.932, 8.992], [1.614, 0.932, 5.802], [-0.0, 1.864, 11.564], [0.0, 1.864, 13.521], [1.614, 0.932, 14.137], [1.614, 0.932, 10.948], [-1.614, 4.659, 1.273], [-1.614, 4.659, 3.229], [-0.0, 3.727, 3.846], [-0.0, 3.727, 0.657], [-1.614, 4.659, 6.419], [-1.614, 4.659, 8.375], [-0.0, 3.727, 8.992], [-0.0, 3.727, 5.802], [-1.614, 4.659, 11.564], [-1.614, 4.659, 13.521], [-0.0, 3.727, 14.137], [-0.0, 3.727, 10.948], [3.228, 1.864, 1.273], [3.228, 1.864, 3.229], [4.842, 0.932, 3.846], [4.842, 0.932, 0.657], [3.228, 1.864, 6.419], [3.228, 1.864, 8.375], [4.842, 0.932, 8.992], [4.842, 0.932, 5.802], [3.228, 1.864, 11.564], [3.228, 1.864, 13.521], [4.842, 0.932, 14.137], [4.842, 0.932, 10.948], [1.614, 4.659, 1.273], [1.614, 4.659, 3.229], [3.228, 3.727, 3.846], [3.228, 3.727, 0.657], [1.614, 4.659, 6.419], [1.614, 4.659, 8.375], [3.228, 3.727, 8.992], [3.228, 3.727, 5.802], [1.614, 4.659, 11.564], [1.614, 4.659, 13.521], [3.228, 3.727, 14.137], [3.228, 3.727, 10.948], [0.0, 1.866, 16.71], [0.0, 1.906, 18.613], [1.608, 0.935, 19.246], [1.575, 0.951, 16.116], [0.0, 1.871, 21.804], [0.0, 1.866, 23.757], [1.61, 0.932, 24.381], [1.612, 0.933, 21.2], [-1.611, 4.658, 16.708], [-1.579, 4.639, 18.667], [0.0, 3.722, 19.242], [0.0, 3.685, 16.111], [-1.606, 4.656, 21.803], [-1.609, 4.659, 23.763], [-0.0, 3.724, 24.382], [0.0, 3.724, 21.144], [3.228, 1.862, 16.699], [3.228, 1.864, 18.648], [4.848, 0.935, 19.246], [4.881, 0.951, 16.116], [3.228, 1.862, 21.814], [3.228, 1.86, 23.772], [4.846, 0.932, 24.381], [4.844, 0.933, 21.2], [1.611, 4.658, 16.708], [1.579, 4.639, 18.667], [3.228, 3.729, 19.256], [3.228, 3.73, 16.096], [1.606, 4.656, 21.803], [1.609, 4.659, 23.763], [3.228, 3.729, 24.371], [3.228, 3.727, 21.209], [0.0, 1.866, 26.937], [0.0, 1.906, 28.841], [1.608, 0.935, 29.474], [1.575, 0.951, 26.344], [-1.611, 4.658, 26.936], [-1.579, 4.639, 28.895], [0.0, 3.722, 29.47], [0.0, 3.685, 26.339], [3.228, 1.862, 26.927], [3.228, 1.864, 28.876], [4.848, 0.935, 29.474], [4.881, 0.951, 26.344], [1.611, 4.658, 26.936], [1.579, 4.639, 28.895], [3.228, 3.729, 29.484], [3.228, 3.73, 26.324]]}, "superlattice_after_relaxing": {"cell_A": [[6.456, 0.0, 0.0], [-3.228, 5.591, 0.0], [0.0, 0.0, 30.779]], "symbols": ["Ga", "N", "Ga", "N", "Ga", "N", "Ga", "N", "Ga", "N", "Ga", "N", "Ga", "N", "Ga", "N", "Ga", "N", "Ga", "N", "Ga", "N", "Ga", "N", "Ga", "N", "Ga", "N", "Ga", "N", "Ga", "N", "Ga", "N", "Ga", "N", "Ga", "N", "Ga", "N", "Ga", "N", "Ga", "N", "Ga", "N", "Ga", "N", "Al", "N", "Ga", "N", "Ga", "N", "Ga", "N", "Ga", "N", "Al", "N", "Ga", "N", "Ga", "N", "Ga", "N", "Ga", "N", "Ga", "N", "Ga", "N", "Ga", "N", "Ga", "N", "Ga", "N", "Ga", "N", "Al", "N", "Ga", "N", "Ga", "N", "Al", "N", "Ga", "N", "Ga", "N", "Ga", "N", "Ga", "N"], "positions_A": [[0.0, 1.872, 1.268], [0.0, 1.867, 3.227], [1.614, 0.931, 3.841], [1.611, 0.933, 0.658], [-0.0, 1.863, 6.417], [-0.0, 1.864, 8.377], [1.615, 0.932, 8.992], [1.614, 0.932, 5.8], [-0.0, 1.864, 11.565], [0.0, 1.863, 13.522], [1.609, 0.933, 14.151], [1.615, 0.932, 10.953], [-1.605, 4.655, 1.262], [-1.61, 4.658, 3.224], [0.0, 3.728, 3.848], [0.0, 3.724, 0.602], [-1.615, 4.66, 6.417], [-1.615, 4.659, 8.377], [-0.0, 3.728, 8.992], [-0.0, 3.728, 5.806], [-1.613, 4.66, 11.572], [-1.612, 4.661, 13.534], [0.0, 3.723, 14.147], [-0.0, 3.728, 10.953], [3.228, 1.863, 1.272], [3.228, 1.863, 3.228], [4.842, 0.931, 3.841], [4.845, 0.933, 0.658], [3.228, 1.864, 6.414], [3.228, 1.865, 8.374], [4.841, 0.932, 8.992], [4.842, 0.932, 5.8], [3.228, 1.862, 11.575], [3.228, 1.861, 13.538], [4.847, 0.933, 14.151], [4.841, 0.932, 10.953], [1.605, 4.655, 1.262], [1.611, 4.658, 3.224], [3.228, 3.729, 3.839], [3.228, 3.728, 0.663], [1.615, 4.66, 6.417], [1.615, 4.659, 8.377], [3.228, 3.727, 8.995], [3.228, 3.728, 5.798], [1.613, 4.66, 11.572], [1.612, 4.661, 13.534], [3.228, 3.729, 14.144], [3.228, 3.727, 10.958], [0.0, 1.867, 16.707], [0.0, 1.907, 18.61], [1.608, 0.935, 19.24], [1.575, 0.951, 16.115], [0.0, 1.87, 21.8], [0.0, 1.866, 23.754], [1.609, 0.932, 24.38], [1.612, 0.933, 21.195], [-1.609, 4.658, 16.708], [-1.578, 4.639, 18.665], [-0.0, 3.721, 19.242], [-0.0, 3.685, 16.106], [-1.606, 4.657, 21.799], [-1.608, 4.659, 23.76], [-0.0, 3.723, 24.382], [-0.0, 3.724, 21.142], [3.228, 1.862, 16.697], [3.228, 1.865, 18.645], [4.848, 0.935, 19.24], [4.881, 0.951, 16.115], [3.228, 1.861, 21.809], [3.228, 1.859, 23.769], [4.847, 0.932, 24.38], [4.844, 0.933, 21.195], [1.609, 4.658, 16.708], [1.578, 4.639, 18.665], [3.228, 3.729, 19.253], [3.228, 3.73, 16.096], [1.606, 4.657, 21.799], [1.608, 4.659, 23.76], [3.228, 3.729, 24.367], [3.228, 3.727, 21.206], [0.0, 1.866, 26.941], [0.0, 1.907, 28.846], [1.608, 0.935, 29.482], [1.575, 0.951, 26.345], [-1.611, 4.658, 26.939], [-1.577, 4.639, 28.899], [0.0, 3.721, 29.476], [-0.0, 3.684, 26.341], [3.228, 1.862, 26.927], [3.228, 1.863, 28.878], [4.848, 0.935, 29.482], [4.881, 0.951, 26.345], [1.611, 4.658, 26.939], [1.577, 4.639, 28.899], [3.228, 3.729, 29.489], [3.228, 3.73, 26.323]]}, "run_times": ["r²SCAN+rVV10 relaxation of a strained layer in VASP, 2 runs (4 to 32 atoms): 114 to 1,323 s each on 16 vCPUs (AMD EPYC).", "r²SCAN and HSE06 levels of a strained layer in VASP, 2 runs (4 to 32 atoms): 253 to 3,475 s each on 16 vCPUs (AMD EPYC).", "r²SCAN levels of a strained layer, without and with spin–orbit coupling, in VASP, 2 runs (4 to 32 atoms): 70 to 848 s each on 16 vCPUs (AMD EPYC, Intel Xeon).", "r²SCAN relaxation of the superlattice in VASP, 2 runs (96 atoms): 992 to 1,255 s each on 60 vCPUs (AMD EPYC, Intel Xeon)."]}